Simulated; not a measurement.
{"formula": "La2Pd3Ge5", "space_group": "Ibam", "property": "optical response and colour of a metal", "method": {"name": "r²SCAN", "program": "dft", "known_error": "In our tests on 21 metals, its reflectance near 633 nm missed the measured one by 4 percentage points in the median, but by 19 to 28 in copper, TiN and AuAl₂, and in an earlier test by 38 in VN."}, "notes": ["The spectrum is that of independent particles, without local fields or spin–orbit coupling. The free electrons' damping isn't calculated, but taken as 0.1 eV. The transitions between bands are smeared by 0.1 eV, and their lifetimes, which would smooth peaks and dips, are left out.", "A reflectance is a flat surface's at normal incidence, and the colour is that of its mirror reflection in daylight. They and ε are means over polarisations. The film is free-standing and has that mean ε, and the sunlight is AM1.5G. The sphere is far smaller than the wavelength, and a value for a range is a mean over photon energy.", "r²SCAN misplaces the f levels of La, so the transitions from or to them are unreliable.", "The lowest plasmon is taken as the first energy at which ε₁ rises through zero with an ε₂ under 2, or under 5 if that zero is sharp. The strongest peak of energy loss can lie far higher. Over 8 eV ε₁ often grazes zero, so the plasmon can be many eV wide, and another zero could have counted. Its energy hasn't been tested against measurement."], "values": {"unscreened_plasma_energy_of_free_electrons_eV": 3.25, "least_unscreened_plasma_energy_over_polarisations_eV": 2.33, "polarisation_of_plasmon_and_onset": "along c", "lowest_plasmon_eV": 13.87, "interband_onset_eV": null, "reflectance_percent": {"450 nm": 49, "550 nm": 50, "633 nm": 53, "650 nm": 54}, "permittivity_at_633_nm": {"ε1": -1.2, "ε2": 18}, "interband_ε2": {"0.5 eV": 80, "0.75 eV": 50, "1 eV": 32, "1.25 eV": 23, "1.5 eV": 21, "2 eV": 17, "3 eV": 13, "5 eV": 8.7}, "plasmonic_quality_−ε1/ε2_at_633_nm": 0.06, "colour_CIELAB": {"L*": 76, "a*": 1, "b*": 2, "C*": 2}, "sunlight_absorbed_by_an_opaque_piece_percent": 43, "daylight_through_a_10_nm_film_percent": 27, "width_of_hyperbolic_range_eV": 0.0, "absorption_of_a_small_sphere_in_water_um2_per_um3": {"400 to 700 nm": 17, "700 to 1350 nm": 6.0}, "mean_interband_ε2_from_800_to_2500_nm": 37}, "structure": {"cell": {"a": 10.229, "b": 12.24, "c": 6.252}, "sites": [["La", "8j", 0.2332, 0.3712, 0], ["Pd", "4a", 0, 0, 0.25], ["Pd", "8j", 0.1094, 0.6389, 0], ["Ge", "4b", 0.5, 0, 0.25], ["Ge", "8g", 0, 0.2273, 0.25], ["Ge", "8j", 0.1511, 0.1083, 0]], "relaxed_in": "r²SCAN", "starting_structure": "a calculated one from the Open Quantum Materials Database"}, "ground_state": {"method": "r²SCAN", "program": "dft", "energy_above_hull_meV_per_atom": 0, "magnetic_order": "none"}, "notes_on_the_results": {"notes": ["The DFT code found the electrons' ground state again for the spectrum, with its own PAW datasets, at the structure that an earlier build had relaxed. The spectrum's ε₁ includes, at each photon energy, the part from the empty bands above those that are summed, and from the atoms' cores where their datasets allow that.", "The free electrons' plasma energy is 3.25 eV (2.3 along a, 3.4 along b and 3.8 along c). The plasmon is given for light polarised along c, where the crystal conducts best. That polarisation's ε₁ first rises through zero at 4.68 eV, but with an ε₂ of 7.7 that is too damped to count as a plasmon. The lowest zero that is sharp, or has little loss, is the plasmon at 13.87 eV.", "For light polarised along c, the ε₂ of the transitions between bands is already over 1 at 0.3 eV, the lowest energy that is looked at, so no onset is given. A clear window, in which it stays under 1 just above the plasmon, is looked for only where the plasmon lies under 5 eV.", "At 633 nm, by axis, ε is 1.7 + 19i along a, −0.92 + 16i along b and −4.3 + 19i along c. Depending on the polarisation, it reflects 51% along a, 52% along b and 58% along c, a contrast of 6 points by the unrounded values.", "The absorption of a small sphere of it in water has no strong, clear peak between 0.5 and 5 eV, but rises to 55 μm² per μm³ by 5 eV. The sphere's plasmon needs ε₁ near −3.5 and a small ε₂.", "From 1.23 eV to 4.27 eV, ε₁ is negative for one polarisation and positive for another, and that is the widest of several such stretches. But to count as hyperbolic it has to be larger in size than ε₂ in both, and no such range is 0.05 eV wide. Within that stretch it comes nearest at 3.41 eV, where ε is 2.0 + 12i along a, 0.63 + 11i along b and −1.6 + 9.2i along c.", "ε₁ only grazes zero at the plasmon of 13.87 eV, so a small change in ε₁ would remove that crossing. At energies just above the plasmon it stays under 0.01, and it turns negative again at 14.04 eV. Its widest positive stretch after that is from 14.07 eV to 21.46 eV."]}, "run_times": {"this_property": ["r²SCAN single point with independent-particle optics (20 atoms, 192 k-points, 193 empty bands, k·p interpolation between 96 of the k-points): 1.7 min on 16 vCPUs (Intel Xeon)."]}}